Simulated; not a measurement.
{"reaction": "[Y(vinyl)3]2 → 2 Y(vinyl)3", "what": "Splitting the dimer of trivinylyttrium, in the gas", "ligands": {"vinyl": "vinyl"}, "about": "Each species is calculated as one uncharged molecule in vacuum, in its lowest form found, whatever its form in a real solid, liquid or vapour. Molecules are chosen to fill series, and some have never been made.", "series": ["Splitting the dimer of M(vinyl)3, in the gas", "Splitting the dimer of YZ3, in the gas"], "method": {"program": "The DFT code, in Gaussian basis sets, with all electrons and scalar relativity (X2C).", "structures": "Shapes, conformers and spins were searched with the learned potential OrbMol-v2. The lowest few of each spin were then relaxed in PBE0-D3(BJ), which also gave the harmonic vibrations. That used x2c-TZVPPall on C and H, and the energies' basis on other atoms.", "energies": "Single points on those structures, each with a search for lower electronic states, in x2c-TZVPPall (quadruple zeta from K on) with added diffuse functions, and with no counterpoise correction. Open shells are unrestricted, and so is a singlet where that lowers it. Each species has the spin that is lowest in ωB97M-V, which is the main method. ωB97M(2) is a double hybrid.", "CCSD(T)": "On restricted Hartree–Fock orbitals, in x2c-TZVPPall, plus MP2's change on going to x2c-QZVPPall with added diffuse functions. Hf to Hg instead have cc-pwCVTZ-PP and cc-pwCVQZ-PP, with core potentials. The valence is correlated, with any shells just under it, and the rest is frozen. It isn't extrapolated to a complete basis.", "thermal_terms": "An ideal gas at 1 bar, of rigid rotors with PBE0-D3(BJ)'s unscaled harmonic vibrations. The entropy of modes under about 100 cm⁻¹ is damped by Grimme's formula. Only one conformer counts, so entropies and free energies of floppy molecules are rough. All the methods share these terms, and the spin–orbit shift.", "charges_and_bond_orders": "Intrinsic charges and spin populations come from the DFT code's own form of intrinsic atomic orbitals, and bond orders are Wiberg–Mayer indices in similar orbitals.", "spin_orbit_coupling": "Its shift is that of self-consistent two-component PBE0, in a triple-zeta basis with spin–orbit core potentials on heavy atoms. A light degenerate radical has its first-order lowering instead, and a free F, Cl or Br atom has its hydride's shift plus that lowering (an atom's from the DFT code's built-in PBE atom)."}, "check_against_measurements": "This reaction counts as unchecked, as the check had too few cases like it. On 20 measured enthalpies of splitting dimers (halides of Li, Na, K, Al, Ga, In, Sn and Fe, and Al2Me6), ωB97M-V is off by a mean of 5 kJ/mol (3.1%), and passes the marks that were set beforehand.", "check_of_the_search": "Of 139 random reactions that were searched again, with 2.5 times the effort and other random starts, 0 of 263 species and 2 of 32 saddles came out over 4 kJ/mol lower. The largest fall in a barrier was 41 kJ/mol (13%). The reaction enthalpies moved by a mean of 0.1 kJ/mol (0.04%). That leaves out 1 whose repeat hadn't ended.", "products_less_reactants": {"enthalpy_at_298_K_kJ_per_mol": {"ωB97M-V": 205.7, "PBE0-D3(BJ)": 203.6, "r²SCAN-D4": 201.6, "ωB97M(2)": 212.1, "CCSD(T)": 218.1}, "agreement": "The 5 values agree on its sign. They span 16 kJ/mol, or 8% of ωB97M-V's.", "its_parts_kJ_per_mol": {"ωB97M-V electronic energy": 215.7, "spin–orbit shift": 0.0, "PBE0-D3(BJ) zero-point energy": -10.7, "heating to 298 K": 0.7}, "PBE0-D3(BJ)_entropy_at_298_K_J_per_mol_K": 218, "ωB97M-V_Gibbs_energy_at_1_bar_kJ_per_mol": {"298 K": 141, "500 K": 98, "700 K": 58}, "D3(BJ)_dispersion's_part_of_PBE0's_value_kJ_per_mol": 33.7}, "ceilings_on_the_rate": {"method": "A rough ceiling, as no path was searched: the equilibrium constant, times the rate at which the two products would rejoin if every collision of hard spheres 5 Å across did so, and at most kT/h. A barrier to rejoining, a change of spin or the need to line up makes the real rate lower, perhaps by powers of ten. It's the forward rate alone, in the high-pressure limit, so a small molecule at a reactor's pressure can be far slower, and a surface far faster. The rates aren't checked against measurements, and an error of 10 kJ/mol changes one 8-fold at 300 °C. The methods share their entropies, whose error can be tenfold too, and isn't in the spread.", "200 °C": {"log10_of_the_rate_per_s": {"ωB97M-V": -2.1, "PBE0-D3(BJ)": -1.9, "r²SCAN-D4": -1.7, "ωB97M(2)": -2.9, "CCSD(T)": -3.5}, "spread_across_methods_in_powers_of_ten": 1.8, "in_ωB97M-V": {"set_by": "the products' parting", "ΔH_kJ_per_mol": 203, "log10_of_the_prefactor_of_exp(−ΔH/RT)_per_s": 20.3}}, "300 °C": {"log10_of_the_rate_per_s": {"ωB97M-V": 1.7, "PBE0-D3(BJ)": 1.9, "r²SCAN-D4": 2.0, "ωB97M(2)": 1.1, "CCSD(T)": 0.6}, "spread_across_methods_in_powers_of_ten": 1.5, "in_ωB97M-V": {"set_by": "the products' parting", "ΔH_kJ_per_mol": 202, "log10_of_the_prefactor_of_exp(−ΔH/RT)_per_s": 20.1}}, "400 °C": {"log10_of_the_rate_per_s": {"ωB97M-V": 4.3, "PBE0-D3(BJ)": 4.5, "r²SCAN-D4": 4.7, "ωB97M(2)": 3.8, "CCSD(T)": 3.4}, "spread_across_methods_in_powers_of_ten": 1.3, "in_ωB97M-V": {"set_by": "the products' parting", "ΔH_kJ_per_mol": 201, "log10_of_the_prefactor_of_exp(−ΔH/RT)_per_s": 19.9}}}, "species": [{"species": "[Y(vinyl)3]2", "name": "trivinylyttrium dimer", "formula": "C12H18Y2", "spin": "singlet", "starts_relaxed": {"by the learned potential": 100, "by DFT, until clearly higher": 4}, "in_PBE0-D3(BJ)": {"bonds_to_the_centre": [{"ligand": "vinyl", "count": 1, "binds": "bridging", "distances_Å": {"Y–C": [2.49, 2.63]}, "sum_of_those_bonds'_orders": 0.79, "ligand's_intrinsic_charge_e": -0.37}, {"ligand": "vinyl", "count": 2, "distances_Å": {"Y–C": 2.313}, "bond_order": 0.72, "relaxed_force_constant_N_per_m": 167, "ligand's_intrinsic_charge_e": -0.38}, {"ligand": "vinyl", "count": 1, "binds": "bridging", "distances_Å": {"Y–C": [2.501, 2.564]}, "sum_of_those_bonds'_orders": 0.8, "ligand's_intrinsic_charge_e": -0.33}, {"ligand": "vinyl", "count": 1, "binds": "bridging", "distances_Å": {"Y–C": [2.537, 2.575]}, "sum_of_those_bonds'_orders": 0.77, "ligand's_intrinsic_charge_e": -0.37}, {"ligand": "vinyl", "count": 1, "binds": "bridging", "distances_Å": {"Y–C": [2.52, 2.576]}, "sum_of_those_bonds'_orders": 0.79, "ligand's_intrinsic_charge_e": -0.35}], "angles_degrees": {"C–Y–C": [67, 71, 72, 77, 109, 114, 115, 119, 124, 136]}, "distance_between_the_centres_Å": 2.888, "bond_order_between_the_centres": 0.18, "centre's_charge_e": {"intrinsic": 1.09, "Bader": 1.98}, "dipole_moment_D": 0.55, "highest_filled_level_eV": -6.47, "orbital_gap_eV": 4.97, "zero_point_energy_kJ_per_mol": 643.0, "entropy_at_298_K_J_per_mol_K": 639, "strongest_harmonic_infrared_bands_[cm⁻¹,km/mol]": [[376, 122], [389, 94], [488, 185], [953, 107], [3135, 131]], "atoms_Å": "Y 0.000 0.000 0.000; C 1.061 -2.703 -2.130; C 0.357 -2.205 -1.101; H 1.773 -2.085 -2.691; H 1.032 -3.742 -2.455; H -0.286 -2.953 -0.625; C 1.103 -0.284 -5.234; C -0.204 -0.541 -5.164; H 1.720 -0.238 -6.132; H 1.714 -0.084 -4.328; H -0.723 -0.725 -6.103; C -2.635 -1.473 -2.205; C -2.123 -0.654 -1.281; H -3.695 -1.588 -2.422; H -2.006 -2.131 -2.826; H -2.882 -0.082 -0.735; Y -0.210 -0.335 -2.861; C -1.059 -0.974 2.254; C -0.229 0.070 2.301; H -1.330 -1.477 1.300; H -1.564 -1.457 3.090; H -0.028 0.492 3.284; C 2.665 0.090 -0.681; C 1.880 0.498 -1.688; H 2.465 -0.851 -0.146; H 3.562 0.606 -0.343; H 2.226 1.435 -2.139; C -0.487 2.468 -2.686; C -0.797 1.810 -1.561; H 0.394 2.218 -3.290; H -1.054 3.306 -3.089; H -1.700 2.203 -1.077"}}, {"species": "Y(vinyl)3", "name": "trivinylyttrium", "formula": "C6H9Y", "spin": "singlet", "starts_relaxed": {"by the learned potential": 48, "by DFT, until clearly higher": 2}, "in_PBE0-D3(BJ)": {"bonds_to_the_centre": [{"ligand": "vinyl", "count": 3, "distances_Å": {"Y–C": 2.304}, "bond_order": 0.71, "relaxed_force_constant_N_per_m": 173, "ligand's_intrinsic_charge_e": -0.39}], "angles_degrees": {"C–Y–C": [117, 119, 123]}, "centre's_charge_e": {"intrinsic": 1.18, "Bader": 2.01}, "dipole_moment_D": 0.13, "highest_filled_level_eV": -6.74, "orbital_gap_eV": 5.49, "zero_point_energy_kJ_per_mol": 316.2, "entropy_at_298_K_J_per_mol_K": 429, "strongest_harmonic_infrared_bands_[cm⁻¹,km/mol]": [[507, 110], [517, 78], [903, 63], [927, 78], [2838, 157]], "atoms_Å": "Y 0.000 0.000 0.000; C -1.437 -0.478 -2.150; C -0.203 0.010 -2.295; H -1.946 -0.539 -1.159; H -2.110 -0.839 -2.926; H 0.182 0.056 -3.312; C 0.103 -2.041 1.658; C 1.243 -1.563 1.152; H -0.037 -2.941 2.255; H -0.872 -1.514 1.540; H 2.142 -2.139 1.362; C -0.615 2.489 0.632; C -1.310 1.485 1.170; H 0.081 2.340 -0.226; H -0.650 3.544 0.900; H -1.998 1.743 1.972"}}], "notes_on_the_results": {"remarks": ["The dimer is bridged by 4 vinyl."]}, "run_times": ["search over shapes, conformers and spins, with the learned potential OrbMol-v2, 2 runs (16 to 32 atoms): 177 to 1,664 s each on 4 vCPUs (AMD EPYC).", "PBE0-D3(BJ) relaxations and vibrations, in the DFT code (32 atoms): 1,401 s on 16 vCPUs (AMD EPYC).", "single points in four functionals, with PBE0's charges and bond orders, in the DFT code (32 atoms): 298 s on 16 vCPUs (AMD EPYC).", "PBE0-D3(BJ) relaxations and vibrations, in the DFT code (16 atoms): 226 s on 8 vCPUs (AMD EPYC).", "single points in four functionals, with PBE0's charges and bond orders, in the DFT code (16 atoms): 135 s on 8 vCPUs (AMD EPYC).", "PBE0 single points without and with spin–orbit coupling, in the DFT code (32 atoms): 34 s on 16 vCPUs (AMD EPYC).", "CCSD(T) in a triple-zeta basis, and MP2 in a quadruple-zeta one, in the DFT code (32 atoms): 83 s on one H200.", "PBE0 single points without and with spin–orbit coupling, in the DFT code (16 atoms): 21 s on 4 vCPUs (AMD EPYC).", "CCSD(T) in a triple-zeta basis, and MP2 in a quadruple-zeta one, in the DFT code (16 atoms): 249 s on 16 vCPUs (AMD EPYC)."]}